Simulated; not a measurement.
{"formula": "BaSr", "space_group": "P6_3/mmc", "property": "plasma frequency and Fermi velocity", "method": {"name": "r²SCAN", "program": "The DFT code and BoltzTraP2 26.3.1", "known_error": "In our tests on 28 metals, its plasma frequencies missed the measured ones by 13% in the median and were mostly too high, most of all in the magnets Fe and FeSn, at 1.7 and 2.6 times the measured."}, "notes": ["BoltzTraP2 interpolated the bands from 144 irreducible k-points. The sums over the Fermi surface are at 300 K, without spin–orbit coupling. The plasma frequency is Drude's, unscreened. All electrons are taken to have one mean free path λ, which isn't calculated. Correlations that make electrons heavier are left out.", "These are the figures of the magnetic order that is given, and can change much with that order."], "caution": "The crystal's structure or ground state is in some doubt; see the notes after the results.", "values": {"plasma_frequency_eV": 1.66, "rms_fermi_velocity_1e5_m_per_s": 2.96, "resistivity_times_mean_free_path_1e-16_ohm_m2": 54.9, "lowest_plasma_frequency_eV": 0.45, "highest_plasma_frequency_eV": 2.0, "resistivity_times_mean_free_path_along_best_axis_1e-16_ohm_m2": 37.7, "resistivity_times_mean_free_path_along_worst_axis_1e-16_ohm_m2": 612}, "structure": {"cell": {"a": 4.468, "c": 14.361}, "sites": [["Ba", "2c", "1/3", "2/3", 0.25], ["Sr", "2a", 0, 0, 0]], "relaxed_in": "r²SCAN", "starting_structure": "a calculated one from the Alexandria database"}, "ground_state": {"method": "r²SCAN", "program": "dft", "energy_above_hull_meV_per_atom": 0, "magnetic_order": "antiferromagnetic"}, "notes_on_the_results": {"notes": ["The plasma frequency is 2.00 eV in the ab plane and 0.45 along c, with a root mean square of 1.66. On their own k-mesh, these sums have 0.74 states per eV and atom at the Fermi level.", "The resistivity times λ is 37.7 × 10⁻¹⁶ Ω m² in the ab plane and 612 along c, with a harmonic mean of 54.9.", "The remaining notes are on the crystal's structure and ground state.", "Only some starts reach its moments, and DFT often gives such a metal moments that the real one lacks, so this one's may not be real.", "In its magnetic order, a distortion shifts atoms by up to 0.01 Å, which is averaged out in the structure that is given."]}, "run_times": {"this_property": ["r²SCAN single point with band energies, 5 runs (8 atoms, 675 k-points, spin-polarised): from 42 s (bands at 54 k-points) to 3.5 min (bands at 320 k-points) on 16 vCPUs (Intel Xeon), summing to 9.4 min.", "BoltzTraP2, band interpolation and Boltzmann transport, 3 runs (8 atoms): from 2 s (22 bands, 32 irreducible k-points) to 3 s (24 bands, 144 irreducible k-points) on 4 vCPUs (AMD EPYC), summing to 7 s.", "Together these used 2.5 vCPU-hours."]}}